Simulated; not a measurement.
{"material": "amorphous SiO₂/largely crystalline HfO₂ with an oxide layer of 75% Bi and 25% La", "family": "dipole layers between amorphous silica and largely crystalline hafnia", "design": {"dopant": "La", "codopant": "Bi", "share": 75}, "added_cations_1e14_per_cm2": {"Bi": 5.44, "La": 1.81}, "method": "Learned potentials made this structure. NEP89 quenched the two films, and PET-MAD relaxed them, and then, with every mass set to 25 u, melted the middle of the stack at 5000 K, held it at 3200 K for 4.5 ps, cooled it to 1400 K in 9 ps and then to 100 K, and relaxed it. r²SCAN at 500 eV (PAW, Γ point, dipole correction) then relaxed it for up to 12 steps, towards 0.12 eV/Å. Atoms tagged 0 stayed where the potentials put them, and those tagged 2 moved as one body. The undoped stacks' and crystalline oxides' values were calculated beforehand in the DFT code, with the same PAW files. A threshold shift is the vacuum step of a blank, which is the same stack with a layer of HfO₂, less this stack's.", "check_against_measurements": "This method missed its check: for six elements, differences between mean shifts were 0.32 V off, where 0.25 was allowed and predicting no change gives 0.44. That supports a large change's direction, and not its size. The other quantities are unchecked. No measured shift was compared for Bi.", "limits": "There is no silicon channel, gate metal or fixed charge, and the layer was put at the interface by hand. The potentials have no explicit long-range electrostatics. PET-MAD's energies favour large dipoles more than r²SCAN's do, so it probably exaggerates differences between layers. The slab's free faces can set its gap. The melt's height is fixed by an assumed volume for each oxide, which the added thickness mostly repeats.", "note": "This is one small glass. Its step scatters from glass to glass by 0.6 to 1.2 V, depending on the layer, so only the mean of many is a prediction. A state's shares are as the DFT code divides it among the atoms, and another division would give other shares.", "zero_of_the_shifts": "The blank only adds HfO₂ to HfO₂, which should shift nothing, yet its vacuum step lies 0.26 ± 0.05 V from that of the stack with no layer, for an unknown cause. So the zero of these shifts is unsure by about that much, and those from the blank were mostly more negative than the measured ones.", "threshold_shift_of_all_cells_V": {"mean": -0.705, "standard_error": 0.06, "cells": 126, "mean_from_the_stack_with_no_layer": -0.448}, "r2SCAN": {"vacuum_step_hafnia_less_silica_eV": -1.572, "slab_gap_eV": 3.483, "highest_filled_state_shares": {"O": 0.81, "Si": 0.03, "Hf": 0.02, "Bi": 0.13, "La": 0.0}, "lowest_empty_state_shares": {"O": 0.44, "Si": 0.0, "Hf": 0.38, "Bi": 0.18, "La": 0.0}, "threshold_shift_V": 0.427, "largest_force_left_eV_per_angstrom": 0.068, "dopants": {"Bi": {"effective_coordination_number": 3.82, "oxygen_bond_angstrom": 2.212, "share_of_its_oxygens_on_Si": 0.25, "share_of_its_oxygens_on_Hf": 0.55}, "La": {"effective_coordination_number": 6.1, "oxygen_bond_angstrom": 2.48, "share_of_its_oxygens_on_Si": 0.27, "share_of_its_oxygens_on_Hf": 0.45}}, "Si_O_Si_bridges": 45, "oxygens_on_one_Si": 6, "O_O_bonds": 0}, "structure_from_the_learned_potentials": {"cell_angstrom": [10.5, 10.5, 30.0], "elements": "O O O O O O O O O Si O O Si Si O Si Si Si O O O O O O O Si O O O O O Si O O O O O O O O O O Si Si Si O Si O O O Si O O O Si Si O O Si Si Si O Si O Si Si O O Si O Si Si O Hf O O Hf Hf Hf O O Hf Hf O O O O Hf O O O O Hf Hf Hf Hf Hf O O O O Hf Hf O O O Hf O Hf O O O Hf Hf O O Hf O O Hf O Hf O O O Hf Hf O O O O O O Hf O O O O O O O O O O O Bi Bi O O Bi O La O O La O O O O Bi Bi O O Bi", "tags": "01101110110101000101001000100111001000011100110111111101000100000100111121112212122111121122111111222112222212221121222222121221111122122212111111111111111111111111", "positions_angstrom": [[2.528, 2.356, 7.964], [2.736, 7.821, 11.244], [9.664, 0.756, 10.72], [9.384, 2.866, 5.691], [2.693, 2.502, 12.606], [1.176, 4.556, 11.646], [10.426, 10.341, 13.153], [5.701, 1.542, 8.349], [4.315, 2.376, 10.646], [1.604, 7.909, 10.091], [9.777, 0.232, 5.961], [0.541, 6.846, 10.664], [1.121, 2.605, 8.738], [9.724, 1.019, 12.366], [4.651, 5.591, 5.421], [5.046, 5.304, 8.576], [5.757, 1.38, 6.736], [9.892, 9.834, 9.98], [10.267, 6.33, 7.777], [8.207, 1.453, 12.844], [6.161, 8.542, 8.079], [0.676, 4.146, 8.581], [4.746, 7.886, 12.755], [8.3, 8.687, 6.409], [2.06, 7.514, 8.562], [2.782, 2.344, 6.345], [3.34, 10.152, 12.443], [6.246, 7.569, 5.636], [6.214, 5.723, 7.544], [9.032, 8.813, 10.874], [0.955, 9.383, 10.052], [10.376, 5.523, 11.258], [2.756, 3.814, 5.657], [6.211, 10.37, 6.262], [6.839, 1.908, 10.632], [10.495, 1.789, 7.896], [9.468, 9.701, 8.415], [2.093, 6.323, 6.252], [4.251, 1.66, 6.123], [4.67, 9.143, 10.263], [1.374, 2.275, 10.281], [6.819, 7.719, 10.529], [6.706, 8.83, 6.582], [8.045, 3.649, 6.278], [3.973, 8.859, 11.737], [5.488, 1.696, 12.867], [3.29, 5.213, 6.24], [7.864, 7.802, 12.978], [0.068, 2.423, 12.564], [4.772, 6.63, 9.453], [4.31, 2.708, 12.255], [5.687, 4.04, 9.348], [6.82, 10.005, 11.914], [9.5, 5.705, 12.568], [1.117, 7.121, 7.291], [6.819, 1.132, 12.072], [1.428, 1.684, 5.696], [7.371, 4.934, 5.449], [9.78, 4.975, 8.543], [1.37, 2.914, 11.759], [6.162, 5.963, 5.938], [6.855, 2.518, 6.301], [9.676, 9.382, 6.845], [8.59, 4.231, 7.718], [10.389, 1.69, 6.265], [5.609, 8.035, 9.522], [3.717, 4.89, 7.77], [0.492, 8.458, 6.599], [7.616, 8.61, 11.61], [9.349, 5.045, 10.094], [5.629, 2.454, 9.691], [8.555, 6.493, 13.642], [3.546, 9.108, 24.579], [3.609, 4.217, 19.127], [8.829, 5.751, 19.031], [6.982, 8.46, 16.67], [1.797, 2.708, 24.148], [1.798, 7.956, 24.146], [0.011, 4.32, 19.187], [7.049, 6.667, 24.515], [1.665, 3.018, 18.78], [3.546, 5.292, 23.048], [5.298, 7.956, 24.147], [0.009, 8.023, 20.577], [3.291, 0.424, 15.996], [5.183, 5.607, 18.891], [7.039, 5.562, 20.891], [0.051, 0.043, 23.048], [4.705, 6.318, 15.298], [2.005, 5.588, 18.892], [0.045, 3.858, 24.572], [5.296, 9.423, 22.759], [1.757, 1.642, 20.416], [5.166, 1.484, 20.436], [5.253, 6.789, 20.502], [0.034, 9.365, 18.959], [7.075, 4.525, 18.931], [6.751, 8.109, 20.224], [0.048, 6.669, 24.515], [3.549, 1.418, 24.521], [1.798, 4.172, 22.757], [2.537, 1.868, 17.072], [3.45, 9.497, 18.98], [8.8, 9.427, 22.755], [1.8, 1.445, 22.567], [8.801, 6.698, 22.561], [8.797, 2.706, 24.141], [0.048, 9.11, 24.572], [8.974, 1.539, 20.365], [7.045, 3.856, 24.568], [5.294, 1.444, 22.561], [7.049, 1.417, 24.512], [8.65, 7.088, 20.476], [1.821, 6.899, 20.449], [5.297, 6.695, 22.563], [9.149, 0.427, 18.71], [5.296, 2.706, 24.142], [8.797, 4.175, 22.754], [8.803, 1.447, 22.559], [0.047, 5.292, 23.046], [1.8, 6.694, 22.563], [7.048, 0.04, 23.046], [0.092, 2.791, 20.684], [3.548, 3.859, 24.574], [8.761, 8.384, 18.89], [7.046, 5.292, 23.046], [3.548, 0.041, 23.052], [0.183, 5.501, 20.862], [4.036, 8.366, 17.427], [0.125, 0.232, 20.83], [3.527, 5.532, 20.958], [4.949, 0.353, 18.788], [1.8, 9.42, 22.755], [8.799, 7.959, 24.143], [7.078, 0.691, 20.805], [3.547, 6.667, 24.518], [0.048, 1.417, 24.518], [5.295, 4.173, 22.752], [3.708, 8.072, 20.417], [7.048, 9.108, 24.572], [3.44, 0.235, 20.895], [8.641, 3.2, 19.194], [5.774, 3.109, 19.48], [7.112, 4.824, 16.992], [3.488, 2.762, 20.543], [0.136, 4.118, 15.231], [4.963, 8.48, 15.485], [4.593, 4.206, 12.774], [1.886, 0.407, 18.652], [5.908, 4.556, 15.274], [3.838, 3.358, 17.332], [3.268, 6.114, 13.221], [0.039, 4.983, 17.173], [1.156, 2.401, 15.852], [1.869, 6.974, 16.676], [1.788, 8.274, 18.882], [1.816, 5.304, 14.896], [2.632, 8.183, 14.76], [0.017, 8.422, 17.079], [2.03, 10.22, 14.177], [7.087, 9.688, 18.482], [9.579, 6.882, 14.826], [7.419, 5.507, 14.197], [8.773, 7.056, 16.825]]}, "structure_after_r2SCAN": {"cell_angstrom": [10.5, 10.5, 30.0], "elements": "O O O O O O O O O Si O O Si Si O Si Si Si O O O O O O O Si O O O O O Si O O O O O O O O O O Si Si Si O Si O O O Si O O O Si Si O O Si Si Si O Si O Si Si O O Si O Si Si O Hf O O Hf Hf Hf O O Hf Hf O O O O Hf O O O O Hf Hf Hf Hf Hf O O O O Hf Hf O O O Hf O Hf O O O Hf Hf O O Hf O O Hf O Hf O O O Hf Hf O O O O O O Hf O O O O O O O O O O O Bi Bi O O Bi O La O O La O O O O Bi Bi O O Bi", "tags": "01101110110101000101001000100111001000011100110111111101000100000100111121112212122111121122111111222112222212221121222222121221111122122212111111111111111111111111", "positions_angstrom": [[2.528, 2.356, 7.964], [2.731, 7.827, 11.218], [9.619, 0.747, 10.712], [9.384, 2.866, 5.691], [2.686, 2.49, 12.581], [1.145, 4.521, 11.633], [10.343, 10.287, 13.131], [5.701, 1.542, 8.349], [4.292, 2.341, 10.603], [1.586, 7.904, 10.082], [9.777, 0.232, 5.961], [0.546, 6.818, 10.652], [1.121, 2.605, 8.738], [9.684, 0.99, 12.359], [4.651, 5.591, 5.421], [5.046, 5.304, 8.576], [5.757, 1.38, 6.736], [9.874, 9.824, 9.981], [10.267, 6.33, 7.777], [8.181, 1.466, 12.842], [6.161, 8.542, 8.079], [0.676, 4.146, 8.581], [4.752, 7.922, 12.704], [8.3, 8.687, 6.409], [2.06, 7.514, 8.562], [2.782, 2.344, 6.345], [3.308, 10.169, 12.39], [6.246, 7.569, 5.636], [6.214, 5.723, 7.544], [9.016, 8.783, 10.849], [0.935, 9.375, 10.062], [10.361, 5.502, 11.238], [2.756, 3.814, 5.657], [6.211, 10.37, 6.262], [6.835, 1.934, 10.626], [10.495, 1.789, 7.896], [9.468, 9.701, 8.415], [2.093, 6.323, 6.252], [4.251, 1.66, 6.123], [4.653, 9.161, 10.225], [1.354, 2.244, 10.275], [6.793, 7.713, 10.518], [6.706, 8.83, 6.582], [8.045, 3.649, 6.278], [3.955, 8.882, 11.694], [5.459, 1.68, 12.835], [3.29, 5.213, 6.24], [7.827, 7.808, 12.953], [0.069, 2.371, 12.569], [4.755, 6.632, 9.443], [4.294, 2.687, 12.203], [5.676, 4.045, 9.357], [6.817, 10.02, 11.864], [9.467, 5.689, 12.53], [1.117, 7.121, 7.291], [6.805, 1.142, 12.05], [1.428, 1.684, 5.696], [7.371, 4.934, 5.449], [9.78, 4.975, 8.543], [1.35, 2.883, 11.749], [6.162, 5.963, 5.938], [6.855, 2.518, 6.301], [9.676, 9.382, 6.845], [8.59, 4.231, 7.718], [10.389, 1.69, 6.265], [5.591, 8.039, 9.509], [3.717, 4.89, 7.77], [0.492, 8.458, 6.599], [7.596, 8.612, 11.584], [9.329, 5.025, 10.085], [5.623, 2.457, 9.679], [8.565, 6.521, 13.596], [3.617, 9.028, 24.436], [3.688, 4.136, 18.993], [8.892, 5.683, 18.905], [7.061, 8.477, 16.524], [1.868, 2.627, 24.006], [1.869, 7.876, 24.004], [0.071, 4.238, 19.051], [7.12, 6.587, 24.372], [1.742, 2.943, 18.649], [3.617, 5.212, 22.905], [5.368, 7.875, 24.004], [0.073, 7.936, 20.45], [3.34, 0.366, 15.853], [5.248, 5.536, 18.747], [7.097, 5.485, 20.758], [0.122, -0.038, 22.905], [4.691, 6.298, 15.2], [2.091, 5.524, 18.75], [0.116, 3.778, 24.429], [5.367, 9.342, 22.616], [1.826, 1.563, 20.274], [5.228, 1.402, 20.29], [5.319, 6.709, 20.361], [0.103, 9.294, 18.84], [7.138, 4.442, 18.808], [6.802, 8.029, 20.061], [0.119, 6.588, 24.372], [3.62, 1.338, 24.378], [1.869, 4.092, 22.614], [2.592, 1.816, 16.932], [3.508, 9.422, 18.851], [8.87, 9.346, 22.612], [1.87, 1.365, 22.424], [8.872, 6.617, 22.418], [8.868, 2.625, 23.999], [0.119, 9.03, 24.43], [9.046, 1.465, 20.224], [7.115, 3.776, 24.425], [5.365, 1.363, 22.418], [7.119, 1.336, 24.369], [8.712, 7.02, 20.338], [1.891, 6.817, 20.307], [5.368, 6.614, 22.42], [9.25, 0.384, 18.561], [5.366, 2.626, 23.999], [8.868, 4.095, 22.611], [8.874, 1.366, 22.416], [0.118, 5.211, 22.904], [1.871, 6.614, 22.421], [7.118, -0.04, 22.903], [0.162, 2.709, 20.542], [3.618, 3.779, 24.432], [8.818, 8.349, 18.782], [7.117, 5.212, 22.904], [3.618, -0.039, 22.91], [0.265, 5.415, 20.719], [4.078, 8.3, 17.294], [0.194, 0.15, 20.699], [3.601, 5.44, 20.819], [5.001, 0.293, 18.634], [1.871, 9.34, 22.612], [8.87, 7.878, 24.0], [7.148, 0.617, 20.658], [3.618, 6.587, 24.376], [0.119, 1.337, 24.376], [5.366, 4.093, 22.61], [3.78, 7.985, 20.273], [7.119, 9.028, 24.429], [3.506, 0.147, 20.755], [8.697, 3.124, 19.082], [5.823, 3.04, 19.359], [7.132, 4.683, 16.881], [3.554, 2.673, 20.405], [0.169, 4.058, 15.108], [4.955, 8.47, 15.336], [4.596, 4.193, 12.676], [1.957, 0.34, 18.504], [5.901, 4.531, 15.189], [3.902, 3.305, 17.177], [3.281, 6.09, 13.111], [0.109, 4.87, 17.056], [1.222, 2.348, 15.706], [1.932, 6.898, 16.556], [1.848, 8.211, 18.766], [1.841, 5.258, 14.771], [2.657, 8.174, 14.659], [0.064, 8.347, 16.969], [1.999, 10.198, 14.112], [7.168, 9.659, 18.33], [9.648, 6.957, 14.71], [7.464, 5.546, 14.239], [8.798, 7.052, 16.671]]}, "run_times": ["melt and quench of 2 cells with the learned potential PET-MAD, 64 runs (164 atoms): 2,636 to 8,797 s each on 4 vCPUs (AMD EPYC, Intel Xeon).", "r²SCAN relaxation, 127 runs (164 atoms): 116 to 1,249 s each on 16 vCPUs (AMD EPYC, Intel Xeon).", "HSE06 single point, 4 runs (164 atoms): 659 to 1,110 s each on 16 vCPUs (Intel Xeon)."]}